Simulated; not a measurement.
{"formula": "Sc4PtAg3", "space_group": "P4/mmm", "property": "orbital make-up of the electronic states", "method": {"name": "r²SCAN, with Löwdin's projections of the states", "program": "our DFT code", "known_error": "In our tests on 61 crystals, our DFT code and VASP agreed within 0.05 eV on a centre and 1 point on a share nine times in ten, but another choice of orbitals often changes a share by 10 to 60% of itself, and typically moves a centre by 0.1 eV, or by 0.3 for an early metal's d and 0.7 for a metal's p."}, "notes": ["Our DFT code projects the states on free atoms' orbitals, made orthogonal by Löwdin's method, and our own script averages over energy, so counts and shares are approximate.", "A shell's centre is the mean energy of the middle 80% of its filled states, over all its element's atoms, and its marks are the means around their 10% and 90% points. Its count includes its share of the bonds, so a formally empty shell has one too.", "Energies are from the Fermi level, and states are counted down to −12 eV, or −17 for Sc 3d. A shell may have gaps between its marks, so its centre is a mean and needn't be a level. Weight in a distant band can pull a mark far out, and the centre too.", "Densities of states are of both spins, and are converged to about 5%, except beside narrow peaks and in dips. Those at the Fermi level are averaged over about 0.1 eV, so beside a steep edge they take in its tail.", "The rest of the states lies in shells that aren't named, such as most elements' outer s, or in no orbital, as between the atoms. Most metals' empty p shells aren't projected on, so their neighbours' counts and shares take in part of that weight.", "The d shell of Sc is wide enough to take in part of the neighbours' states, so its weight in the filled states and at the Fermi level can be too high.", "These states are calculated without spin–orbit coupling, which would split Pt 5d."], "values": {"filled_shells": {"Sc 3d": {"electrons_per_atom": 1.8, "centre_eV": -2.08, "lower_mark_eV": -5.4, "upper_mark_eV": -0.2}, "Pt 5d": {"electrons_per_atom": 9.0, "centre_eV": -3.83, "lower_mark_eV": -4.9, "upper_mark_eV": -2.5}, "Ag 4d": {"electrons_per_atom": 9.7, "centre_eV": -5.35, "lower_mark_eV": -5.8, "upper_mark_eV": -4.6}}, "states_at_the_fermi_level_per_eV_per_atom": 0.66, "mean_states_per_eV_per_atom_in_ranges_from_the_fermi_level": {"−1.5 to 0 eV": 0.54, "−0.3 to 0 eV": 0.7, "0 to 0.3 eV": 0.73, "0 to 1.5 eV": 1.13}, "shares_at_the_fermi_level_percent": {"Sc 3d": 63, "Ag 4d": 4, "Pt 5d": 4, "the rest": 29}, "states_at_the_fermi_level_per_eV_per_atom_of_its_element": {"Sc 3d": 0.84, "Pt 5d": 0.2, "Ag 4d": 0.071}}, "structure": {"cell": {"a": 3.369, "c": 13.627}, "sites": [["Sc", "2g", 0, 0, 0.115], ["Sc", "2g", 0, 0, 0.372], ["Pt", "1c", 0.5, 0.5, 0], ["Ag", "1d", 0.5, 0.5, 0.5], ["Ag", "2h", 0.5, 0.5, 0.2455]], "relaxed_in": "r²SCAN", "starting_structure": "a calculated one from the Alexandria database"}, "ground_state": {"method": "r²SCAN", "program": "our DFT code", "energy_above_hull_meV_per_atom": 34, "magnetic_order": "none"}, "notes_on_the_results": {"notes": ["Within 1.5 eV of the Fermi level the density of states, per eV and atom and averaged over about 0.1 eV, is highest (1.62) at +0.60 eV. It stays above half of that from +0.23 to +0.88 eV. Within 1.5 eV of the Fermi level it is lowest (0.28) at the lower end of that range."]}, "run_times": {"this_property": ["Our DFT code, r²SCAN single point with density of states (8 atoms, 363 k-points, 1,805-point k-mesh for the density of states): 14 s on 16 vCPUs (AMD EPYC)."]}}